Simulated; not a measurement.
{"formula": "TlLuSiS4", "space_group": "P2_12_12_1", "property": "electric field gradients and quadrupole couplings", "method": {"name": "r²SCAN", "program": "dft", "known_error": "In our tests on 74 crystals, 83 quadrupole couplings of various elements lay typically 10% from the measured ones, and within 25% four times in five, though small ones can be far off."}, "notes": ["The gradients are for atoms at rest. Vzz is the tensor's principal value of largest size. A coupling is the size of eQVzz/h, for the isotope's tabulated quadrupole moment Q (Stone, IAEA, INDC(NDS)-0833, 2021). A site's number counts its element's sites in the structure's order.", "Spin–orbit coupling is left out, which can move the gradients at and beside Tl and Lu. In our tests it moved some heavy elements' by next to nothing, and Bi's in Bi₂Se₃ by over half.", "We haven't compared a gradient at Tl with measurement, so the known error doesn't cover it.", "The remaining notes are on the crystal's structure and ground state.", "The gap in r²SCAN is typically 20 to 30% too narrow, by our tests.", "With spin–orbit coupling a gap in r²SCAN is usually too narrow, so it needn't be nearer the real one than the gap without."], "caution": "The crystal's structure or ground state is in some doubt; see the notes after the results.", "structure": {"cell": {"a": 6.301, "b": 6.555, "c": 16.599}, "sites": [["Tl", "4a", 0.0441, 0.0028, 0.0359], ["Lu", "4a", 0.21, 0.9807, 0.7744], ["Si", "4a", 0.2094, 0.4806, 0.1645], ["S", "4a", 0.0564, 0.9808, 0.4118], ["S", "4a", 0.0656, 0.7534, 0.6426], ["S", "4a", 0.1009, 0.4204, 0.2834], ["S", "4a", 0.1019, 0.2521, 0.6532]], "relaxed_in": "r²SCAN", "starting_structure": "a guess, made by putting other elements into another crystal's structure, and relaxing or resizing it with learned potentials"}, "values": {"sites": {"Tl": {"Vzz_1e21_V_per_m2": 6.95, "asymmetry": 0.1}, "Lu": {"Vzz_1e21_V_per_m2": 8.78, "asymmetry": 0.8, "isotope": "175Lu", "quadrupole_coupling_size_MHz": 741, "highest_NQR_line_MHz": 148}, "Si": {"Vzz_1e21_V_per_m2": -1.03, "asymmetry": 0.68}, "S1": {"Vzz_1e21_V_per_m2": 9.71, "asymmetry": 0.26, "Vzz_axis": "towards a neighbouring Si", "isotope": "33S", "quadrupole_coupling_size_MHz": 16.3, "highest_NQR_line_MHz": 8.24}, "S2": {"Vzz_1e21_V_per_m2": 7.45, "asymmetry": 0.25, "Vzz_axis": "towards a neighbouring Si", "isotope": "33S", "quadrupole_coupling_size_MHz": 12.5, "highest_NQR_line_MHz": 6.31}, "S3": {"Vzz_1e21_V_per_m2": 8.82, "asymmetry": 0.46, "Vzz_axis": "towards a neighbouring Si", "isotope": "33S", "quadrupole_coupling_size_MHz": 14.8, "highest_NQR_line_MHz": 7.66}, "S4": {"Vzz_1e21_V_per_m2": 8.54, "asymmetry": 0.02, "Vzz_axis": "towards a neighbouring Si", "isotope": "33S", "quadrupole_coupling_size_MHz": 14.3, "highest_NQR_line_MHz": 7.16}}}, "ground_state": {"method": "r²SCAN", "program": "dft", "energy_above_hull_meV_per_atom": 0, "magnetic_order": "none"}, "notes_on_the_results": {"notes": ["By Löwdin's projections, S1's p orbital along the axis of Vzz holds 1.36 electrons, and the two across it 1.67 each on average; S3's p orbital along the axis of Vzz holds 1.37 electrons, and the two across it 1.66 each on average; S4's p orbital along the axis of Vzz holds 1.37 electrons, and the two across it 1.65 each on average. These counts move charge from anions to cations, so they compare only between sites with like neighbours, and to about 0.03 electron. In our tests such counts followed large changes of a gradient, but not always those of about 10%.", "The remaining notes are on the crystal's structure and ground state.", "The ground state's band edges weren't searched for again with spin–orbit coupling, so its gap with that may be too wide."]}, "run_times": {"this_property": ["r²SCAN single point with electric field gradients (28 atoms, 60 k-points): 36 s on 16 vCPUs (Intel Xeon).", "r²SCAN single point (28 atoms, 60 k-points): 45 s on 16 vCPUs (Intel Xeon).", "Together these used 22 vCPU-minutes."]}}